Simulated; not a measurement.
{"formula": "Mg4Au2Ge", "space_group": "R-3m", "property": "plasma frequency and Fermi velocity", "method": {"name": "r²SCAN", "program": "The DFT code and BoltzTraP2 26.3.1", "known_error": "In our tests on 28 metals, its plasma frequencies missed the measured ones by 13% in the median and were mostly too high, most of all in the magnets Fe and FeSn, at 1.7 and 2.6 times the measured."}, "notes": ["BoltzTraP2 interpolated the bands from 1248 irreducible k-points. The sums over the Fermi surface are at 300 K, without spin–orbit coupling. The plasma frequency is Drude's, unscreened. All electrons are taken to have one mean free path λ, which isn't calculated. Correlations that make electrons heavier are left out."], "values": {"plasma_frequency_eV": 5.53, "rms_fermi_velocity_1e5_m_per_s": 9.2, "resistivity_times_mean_free_path_1e-16_ohm_m2": 15.2, "lowest_plasma_frequency_eV": 5.24, "highest_plasma_frequency_eV": 5.67, "resistivity_times_mean_free_path_along_best_axis_1e-16_ohm_m2": 14.6, "resistivity_times_mean_free_path_along_worst_axis_1e-16_ohm_m2": 16.8}, "structure": {"cell": {"a": 4.536, "c": 23.283}, "sites": [["Mg", "6c", 0, 0, 0.1281], ["Mg", "6c", 0, 0, 0.3784], ["Au", "6c", 0, 0, 0.2447], ["Ge", "3a", 0, 0, 0]], "relaxed_in": "r²SCAN", "starting_structure": "a calculated one from the Alexandria database"}, "ground_state": {"method": "r²SCAN", "program": "dft", "energy_above_hull_meV_per_atom": 103, "magnetic_order": "none"}, "notes_on_the_results": {"notes": ["The plasma frequency is 5.67 eV in the ab plane and 5.24 along c, with a root mean square of 5.53. On their own k-mesh, these sums have 0.27 states per eV and atom at the Fermi level.", "The resistivity times λ is 14.6 × 10⁻¹⁶ Ω m² in the ab plane and 16.8 along c, with a harmonic mean of 15.2."]}, "run_times": {"this_property": ["r²SCAN single point with band energies, 2 runs (7 atoms, 392 k-points): 13 s (bands at 58 k-points) and 20 s (bands at 169 k-points) on 4 vCPUs (AMD EPYC).", "r²SCAN single point with band energies, 5 runs (7 atoms, 392 k-points): from 8 s (bands at 320 k-points) to 16 s (bands at 1,248 k-points) on 16 vCPUs (AMD EPYC), summing to 60 s.", "BoltzTraP2, band interpolation and Boltzmann transport, 4 runs (7 atoms, 6 bands): from 14 s (169 irreducible k-points) to 16 s (1,248 irreducible k-points) on 4 vCPUs (AMD EPYC), summing to 60 s.", "Together these used 22 vCPU-minutes."]}}